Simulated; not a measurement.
{"formula": "Cu2CoSnSe4", "space_group": "I-42m", "property": "band gap and magnetic moments under pressure", "method": {"name": "r²SCAN, from cells of slightly less and more volume with the shape and atoms relaxed, at 0 K", "program": "dft", "known_error": "In our tests of r²SCAN on nine mostly stiff crystals without moments, the gap's dE/d ln V was on average 1.0 eV from the measured one and its dE/dP 7 meV per GPa, though a soft crystal's error per GPa can be many times that, and those tests say nothing of a magnet's slopes."}, "notes": ["The slopes leave out spin–orbit coupling, which can change them.", "The remaining notes are on the crystal's structure and ground state.", "r²SCAN can choose the wrong magnetic order, or give one to a crystal that really has none."], "caution": "Some of these results are doubtful; see the notes after them.", "structure": {"cell": {"a": 5.667, "c": 11.283}, "sites": [["Cu", "4d", 0, 0.5, 0.25], ["Co", "2a", 0, 0, 0], ["Sn", "2b", 0, 0, 0.5], ["Se", "8i", 0.2359, 0.2359, 0.1328]], "relaxed_in": "r²SCAN", "starting_structure": "a measured one from the Crystallography Open Database"}, "values": {"gap_slope_with_pressure_meV_per_GPa": 3.8, "gap_slope_with_log_volume_eV": -0.25, "least_direct_gap_slope_with_log_volume_eV": -1.25, "log_moment_slope_with_log_volume": 0.25, "hydrostatic_bulk_modulus_GPa": 64.9}, "measured": ["Measured: bulk modulus 51.2 GPa (stannite, ceramic, 300 K, ultrasonic)."], "ground_state": {"method": "r²SCAN", "program": "dft", "energy_above_hull_meV_per_atom": 0, "band_gap_eV": 0.37, "band_gap_with_spin_orbit_eV": 0.36, "magnetic_order": "antiferromagnetic"}, "notes_on_the_results": {"notes": ["With 1% less and more volume (steps of 0.01 in ln V), and the shape and atoms relaxed, in the same magnetic order, the pressure changes by +0.66 and −0.63 GPa, which is a bulk modulus of 64.9 GPa. Each 1% of volume changes a by 0.32% and c by 0.36%.", "The r²SCAN gap changes by +2 meV when squeezed and by −3 meV when stretched, so dE/d ln V is −0.25 eV and dE/dP is 3.8 meV per GPa.", "The least direct gap changes by +12 meV when squeezed and by −13 meV when stretched, so its dE/d ln V is −1.25 eV and its dE/dP is 19.2 meV per GPa.", "The integral of the spin density's size, which is 0.35 μB per atom, changes by −0.25% when squeezed and by +0.24% when stretched, so d ln m/d ln V is 0.25.", "A slope of under 1 eV in the volume is within the method's error, so even its sign is unsure.", "The remaining notes are on the crystal's structure and ground state.", "Without a U, the gap in r²SCAN of a compound with moments on an open d shell can be several times too narrow."]}, "run_times": {"this_property": ["r²SCAN relaxation in a fixed cell, 7 runs (16 atoms, 120 k-points, spin-polarised): from 40 s (1 step) to 78 s (4 steps) on 16 vCPUs, summing to 7.4 min.", "r²SCAN single point with band energies, 3 runs (16 atoms, 120 k-points, spin-polarised): from 41 s (bands at 42 k-points) to 47 s (bands at 48 k-points) on 16 vCPUs (AMD EPYC), summing to 2.2 min.", "Together these used 2.6 vCPU-hours."]}}